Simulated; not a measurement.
{"formula": "MnCu8Ga2", "space_group": "C2/m", "property": "relaxed structure and formation energy", "method": {"name": "r²SCAN", "program": "dft", "known_error": "On magnetic metals in our tests, it missed measured formation enthalpies by 0.08 eV per atom and volumes by 2% on average. Its competing phases and elements may have used any of our builds. Put on one zero, their energies agreed within 0.13 meV per atom in nine of ten, but about one magnetic run in fifty ended in another state."}, "notes": ["A learned potential took the relaxation's first steps, and DFT finished it. No distortion of lower symmetry was looked for, except any that an order of spins or orbitals brings, so the crystal may be unstable against one.", "The hull is built from a list of measured and predicted phases of these elements, in the same method. Most of those were relaxed by a learned potential and then loosely by DFT, which in a few left the potential's cell as it was.", "In our tests the cohesive energies of 22 transition metals missed by 0.4 eV per atom on average, and a compound carries its elements' errors in proportion.", "The states at the Fermi level are averaged over about 0.1 eV.", "A label such as Cu1 counts that element's sites, in the structure's order.", "The formation energy is relative to antiferromagnetic δ-Mn (lower in r²SCAN than its usual form), fcc Cu and α-Ga.", "Our list of phases has no other structure of this formula, so none was compared.", "r²SCAN can give a metal moments that are too large, or that the real one lacks, and can choose the wrong order."], "structure": {"cell": {"a": 13.003, "b": 3.73, "c": 5.86, "beta": 107.44}, "sites": [["Mn", "2a", 0, 0, 0], ["Cu", "4i", 0.0913, 0, 0.4602], ["Cu", "4i", 0.1807, 0, 0.9121], ["Cu", "4i", 0.3621, 0, 0.8095], ["Cu", "4i", 0.4559, 0, 0.2734], ["Ga", "4i", 0.2753, 0, 0.3483]], "relaxed_in": "r²SCAN", "before_relaxation": {"source": "a calculated one from the Alexandria database", "space_group": "C2/m", "cell": {"a": 13.322, "b": 3.721, "c": 5.91, "beta": 106.58}, "sites": [["Mn", "2a", 0, 0, 0], ["Cu", "4i", 0.0905, 0, 0.458], ["Cu", "4i", 0.1798, 0, 0.9123], ["Cu", "4i", 0.3632, 0, 0.8113], ["Cu", "4i", 0.4561, 0, 0.2719], ["Ga", "4i", 0.2755, 0, 0.3486]]}}, "values": {"formation_energy_eV_per_atom": -0.061, "energy_above_hull_meV_per_atom": 46, "cohesive_energy_eV_per_atom": 3.7, "band_gap_eV": 0.0, "states_at_fermi_level_per_eV_per_atom": 0.27, "unenhanced_sommerfeld_coefficient_mJ_per_K2_per_mol_of_atoms": 0.64, "density_g_per_cm3": 8.61, "volume_Å3_per_atom": 12.32, "magnetic_order": "antiferromagnetic", "kind_of_order_is_decided_in_this_method": true, "net_moment_μB_per_formula_unit": 0.0, "dimensions_of_bonding": 3, "is_polar": false, "nearest_neighbours_Å": {"Cu–Ga": 2.48, "Cu–Cu": 2.55, "Mn–Cu": 2.55}, "neighbours": {"Mn": "12 Cu (2 at 2.55, 6 at 2.60 and 4 at 2.63 Å) [cuboctahedron]", "Cu1": "8 Cu at 2.55 to 2.63 Å, 3 Ga (2 at 2.57 and 1 at 2.66 Å) and 1 Mn at 2.60 Å [cuboctahedron]", "Cu2": "3 Ga (1 at 2.48 and 2 at 2.58 Å), 1 Mn at 2.55 Å and 8 Cu at 2.55 to 2.64 Å [cuboctahedron]", "Cu3": "7 Cu at 2.55 to 2.64 Å, 3 Ga (2 at 2.56 and 1 at 2.60 Å) and 2 Mn at 2.60 Å [cuboctahedron]", "Cu4": "1 Ga at 2.52 Å, 9 Cu at 2.55 to 2.63 Å and 2 Mn at 2.63 Å [cuboctahedron]", "Ga": "10 Cu at 2.48 to 2.66 Å and 2 Ga at 2.79 Å [cuboctahedron]"}, "shortest_distances_of_other_pairs_Å": {"Mn–Ga": 3.55, "Mn–Mn": 3.73}, "lowest_mixture_of_other_formulas": [{"formula": "Cu4Ga", "space_group": "Pnma", "share_of_atoms": 0.455, "formation_energy_eV_per_atom": -0.087, "structure_is_by_analogy": true}, {"formula": "Cu5Ga", "space_group": "P-62m", "share_of_atoms": 0.273, "formation_energy_eV_per_atom": -0.075, "structure_is_by_analogy": true}, {"formula": "Mn2Cu3Ga", "space_group": "R-3m", "share_of_atoms": 0.273, "formation_energy_eV_per_atom": -0.174, "structure_is_from": "the Materials Project"}], "energy_above_that_mixture_meV_per_atom": 46}, "run_times": {"relaxation_and_ground_state": ["The learned potential PET-OMat, first guess at the structure, which DFT may not use (11 atoms): 12 s on 4 vCPUs (AMD EPYC).", "r²SCAN single point (11 atoms, 72 k-points, spin-polarised): 32 s on 4 vCPUs (Intel Xeon).", "r²SCAN single point, 14 runs (spin-polarised): from 9 s (11 atoms, 240 k-points, light settings) to 2.5 min (44 atoms, 72 k-points, light settings) on 16 vCPUs, summing to 8.2 min.", "r²SCAN relaxation, 4 runs (spin-polarised): from 23 s (11 atoms, 336 k-points, 6 steps) to 67 s (22 atoms, 432 k-points, 4 steps) on 16 vCPUs, summing to 3.7 min.", "r²SCAN single point with band energies (22 atoms, 432 k-points, bands at 236 k-points, spin-polarised): 86 s on 16 vCPUs (AMD EPYC).", "Together these used 3.6 vCPU-hours."]}}